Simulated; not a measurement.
{"formula": "SrCuSF", "space_group": "P4/nmm", "property": "point defect", "of": {"defect": "Cu vacancy"}, "method": {"name": "HSE06 supercell at one k-point, with the atoms held where r²SCAN left them after a search in PBEsol, and corrected for its size", "program": "VASP 6.6.1, with our DFT code for the band gap and the permittivities, and pydefect 0.10.1 for the correction", "known_error": "This sort of defect wasn't checked systematically, but donors' levels deeper than 0.1 eV were 0.3 eV from measured ones on average, and anion vacancies' 0.5 eV."}, "notes": ["Charges from +1 to −1 were calculated, in a supercell of 64 atoms whose images lie 11.1 Å apart. There, at one mean-value k-point, away from Γ, VASP relaxed seven defect structures with PBEsol, and then, with r²SCAN, the best at each charge that the defect held. A relaxation stops, often at its first step in the second functional, once it is predicted to gain under 4 meV more in the first or 8 meV in the second, and that gain is counted. One that runs out of steps may have up to 50 meV left. The size correction (after Kumagai and Oba) uses a static permittivity of 10.9 to 13.3 by axis.", "The remaining notes are on the crystal's structure and ground state.", "r²SCAN puts Cu's and Ag's filled d levels too high, so such a compound's gap is typically 0.6 to 1.1 eV too narrow, and can close."], "caution": "Some of these results are doubtful; see the notes after them.", "structure": {"origin_choice": 2, "cell": {"a": 3.935, "c": 8.664}, "sites": [["Sr", "2c", 0.25, 0.25, 0.3308], ["Cu", "2a", 0.75, 0.25, 0], ["S", "2c", 0.25, 0.25, 0.8396], ["F", "2b", 0.75, 0.25, 0.5]], "relaxed_in": "r²SCAN", "starting_structure": "a calculated one from the Materials Project"}, "values": {"host_band_gap_eV": 2.87, "stable_charges": [0, -1], "transition_levels": [{"charges": "0/-1", "above_valence_band_eV": 0.14, "below_conduction_band_eV": 2.73, "kind": "shallow acceptor"}]}, "ground_state": {"method": "r²SCAN", "program": "our DFT code", "energy_above_hull_meV_per_atom": 0, "magnetic_order": "none"}, "notes_on_the_results": {"notes": ["VASP then ran HSE06 on two of the defect's structures and on the perfect cell, with the atoms held. Those are the states that were stable in r²SCAN or might become so, and the hybrid hasn't tested any other charge. The valence-band top is the perfect cell's highest level, moved by r²SCAN's step from its k-point to the true top, and the gap of 2.9 eV is HSE06's by our DFT code.", "As the Fermi level rises through the gap, the defect's charge goes from 0 to −1. (0/−1) is shallow: no deeper state of its hole was found, and a hydrogen-like model with a calculated band mass of 1.6 free-electron masses binds it by roughly 0.14 eV. No positive state was found to be stable in the gap.", "Counting from the valence-band top, the study from r²SCAN's energies, in the same gap, has (0/−1) shallow, about 0.14 eV from the valence-band top by a hydrogen-like model.", "At a charge of −1, its 4 nearest S (at first 2.41 Å away) move about 0.05 Å outwards, and its 4 nearest Cu (at first 2.78 Å away) move about 0.05 Å inwards.", "In HSE06 some of the charge is in a band at a charge of 0, so that state is left out.", "These further numbers aren't settled. A state at a charge of 0 isn't counted, since some of the charge is in a band. If it is counted, then by HSE06's own states, at 0 and −1, (0/−1) lies 0.24 eV above the valence-band top. The energy of so spread a hole depends on the cell. At its one k-point, the perfect crystal's highest filled level lies 0.06 eV below the valence-band top, and the hole gains up to 0.12 eV by exchange with itself.", "A shallow level's depth isn't the hybrid's own, since the model takes its mass and permittivity from the study in r²SCAN. HSE06 often makes so wide a gap too narrow, by a few tenths of an eV or, in the widest, by over 2 eV, so levels may lie further from one edge or both than is given, and one just inside the true gap may be missed."]}, "run_times": {"this_property": ["Our DFT code, r²SCAN single point (8 atoms, 64 k-points): 7 s on 4 vCPUs (AMD EPYC).", "Our DFT code, HSE06 single point (8 atoms, 64 k-points): 14 s on 16 vCPUs (AMD EPYC).", "Our DFT code, r²SCAN single point with band energies (8 atoms, 128 k-points, bands at 4 k-points): 9 s on 4 vCPUs (AMD EPYC).", "Our DFT code, r²SCAN DFPT Γ-point phonons, permittivity and Born charges with their ground state (8 atoms, 100 k-points, further k-points of its own for the field's response): 30 s on 16 vCPUs (AMD EPYC).", "pydefect, finite-size charge corrections, 7 runs: 2 s each on 4 vCPUs, summing to 14 s.", "Its runs, timed or not, include those on the perfect crystal, and the semilocal search for the defect's structures."]}}